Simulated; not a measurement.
{"formula": "HfZr2Sn4Sb2", "space_group": "C2", "property": "plasma frequency and Fermi velocity", "method": {"name": "r²SCAN", "program": "The DFT code and BoltzTraP2 26.3.1", "known_error": "In our tests on 28 metals, its plasma frequencies missed the measured ones by 13% in the median and were mostly too high, most of all in the magnets Fe and FeSn, at 1.7 and 2.6 times the measured."}, "notes": ["BoltzTraP2 interpolated the bands from 788 irreducible k-points. The sums over the Fermi surface are at 300 K, without spin–orbit coupling. The plasma frequency is Drude's, unscreened. All electrons are taken to have one mean free path λ, which isn't calculated. Correlations that make electrons heavier are left out.", "The remaining notes are on the crystal's structure and ground state.", "r²SCAN puts grey tin, the reference for Sn, about 0.1 eV per atom too far below white tin, the metal (against the real difference in Mehl et al., arXiv:2010.07168). So a metal's formation energy can be about 0.1 eV too high for each Sn atom, as our fit to measured intermetallics also finds, with a wide scatter. That changes its energy above the hull only where elemental Sn is a competing phase."], "values": {"plasma_frequency_eV": 3.85, "rms_fermi_velocity_1e5_m_per_s": 6.22, "resistivity_times_mean_free_path_1e-16_ohm_m2": 23.0, "lowest_plasma_frequency_eV": 3.79, "highest_plasma_frequency_eV": 3.94, "resistivity_times_mean_free_path_along_best_axis_1e-16_ohm_m2": 21.4, "resistivity_times_mean_free_path_along_worst_axis_1e-16_ohm_m2": 25.7}, "structure": {"cell": {"a": 5.547, "b": 9.64, "c": 7.617, "beta": 90.35}, "sites": [["Hf", "2a", 0, 0, 0], ["Zr", "4c", 0.2424, 0.2407, 0.6628], ["Sn", "2a", 0, 0.3305, 0], ["Sn", "2a", 0, 0.6678, 0], ["Sn", "4c", 0.2449, 0.9075, 0.6701], ["Sb", "4c", 0.2455, 0.574, 0.668]], "relaxed_in": "r²SCAN", "starting_structure": "a calculated one, made by putting other elements into a structure from the Materials Project or the Crystallography Open Database and relaxing it with the learned potential PET-OMat"}, "ground_state": {"method": "r²SCAN", "program": "dft", "energy_above_hull_meV_per_atom": 37, "magnetic_order": "none"}, "notes_on_the_results": {"notes": ["The plasma frequency is 3.94 eV at 8° from a, 3.84 at 8° from the normal to the ab plane and 3.79 along b, with a root mean square of 3.85. On their own k-mesh, these sums have 0.33 states per eV and atom at the Fermi level.", "The resistivity times λ is 21.4 × 10⁻¹⁶ Ω m² along a, 22.3 along b and 25.7 normal to the ab plane, with a harmonic mean of 23.0."]}, "run_times": {"this_property": ["r²SCAN single point with band energies, 5 runs (9 atoms, 245 k-points): from 16 s (bands at 109 k-points) to 46 s (bands at 320 k-points) on 16 vCPUs (AMD EPYC), summing to 2.8 min.", "BoltzTraP2, band interpolation and Boltzmann transport, 3 runs (9 atoms, 5 bands): from 6 s (109 irreducible k-points) to 9 s (788 irreducible k-points) on 4 vCPUs (Intel Xeon), summing to 22 s.", "Together these used 45 vCPU-minutes."]}}